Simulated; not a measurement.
{"formula": "FeAl3Si2", "space_group": "Pbcn", "property": "surface energy and work function", "of": {"face": "(1 1 0)", "terminations": ["Al2Si2, with Al at 1.16 Å beneath it as cut", "Al, with Si at 0.27 Å beneath it as cut"]}, "method": {"name": "r²SCAN on a slab", "program": "dft", "known_error": "In our r²SCAN tests, work functions were 0.2 eV too low on average and up to 0.7 (37 faces of 16 crystals), and five elements' mean surface energies within 21% of measurement; compounds' are untested."}, "notes": ["The slab has no spin, so any moment that Fe would take up at the face is left out.", "The surface stress is rough: in our test on one face of a metal, it went from 0.8 to 1.9 N/m with the mesh and the thickness.", "The cut breaks 15.0 Al–Si (2.60 to 2.70 Å), 7.5 Al–Al (2.64 to 2.72 Å), 5.0 Fe–Al (2.54 to 2.57 Å), 5.0 Fe–Si (2.42 to 2.44 Å) and 2.5 Si–Si (2.66 Å) bonds per nm², besides 5.0 Al–Si (3.10 Å) contacts, for the two new faces together.", "The slab's two sides differ, so its energy and stress are their means, and any pair of numbers is in the order of the terminations.", "The slab is bare and stoichiometric. A learned potential (PET-OMat) chose its cut and starting positions, from which r²SCAN relaxed it, with its middle held. A reconstruction may have been missed, and no other thickness was tried.", "The remaining notes are on the crystal's structure and ground state.", "r²SCAN puts the magnetic metals Cr, Fe and Co too low in energy beside many of their compounds, so one that has been made can seem unstable, most of all where that element is among its competing phases."], "values": {"mean_surface_energy_J_per_m2": 1.32, "work_function_eV": [4.61, 4.43], "mean_tensile_surface_stress_averaged_over_directions_N_per_m": 3.2, "outer_atoms_move_out_from_slab_middle_A": [{"Si": 0.12, "Al": 0.12}, {"Al": -0.05}]}, "structure": {"cell": {"a": 6.021, "b": 6.025, "c": 9.408}, "sites": [["Fe", "4c", 0, 0.0118, 0.25], ["Al", "4a", 0, 0, 0], ["Al", "8d", 0.1397, 0.3675, 0.1366], ["Si", "8d", 0.1637, 0.3274, 0.8451]], "relaxed_in": "r²SCAN", "starting_structure": "a calculated one from the Materials Project", "slab": {"atoms": 72, "thickness_A": 12.8, "surface_cell": {"a": 8.52, "b": 9.41, "gamma": 90.0}}}, "ground_state": {"method": "r²SCAN", "program": "dft", "energy_above_hull_meV_per_atom": 16, "magnetic_order": "none"}, "run_times": {"this_property": ["The learned potential PET-OMat, first guess at the structure, which DFT may not use (24 atoms): 9 s on 4 vCPUs (Intel Xeon).", "The learned potential PET-OMat, screening and relaxations of candidate slabs, 4 runs: from 75 s (at most 112 atoms, 1 face) to 4.0 min (at most 112 atoms, 12 faces) on 16 vCPUs, summing to 9.0 min.", "r²SCAN relaxation in a fixed cell, 4 runs (cell with vacuum): from 3.0 min (48 atoms, 36 k-points, 4 steps) to 24 min (96 atoms, 18 k-points, 11 steps) on 16 vCPUs, summing to 52 min.", "r²SCAN single point, 8 runs: from 13 s (24 atoms, 594 k-points) to 6.2 min (96 atoms, 45 k-points, cell with vacuum) on 16 vCPUs, summing to 13 min.", "Together these used 20 vCPU-hours.", "These runs were for 4 cuts of its faces together."]}}